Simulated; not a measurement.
{"formula": "CsLi2TlBr6", "space_group": "P1", "property": "Bader charges", "method": {"name": "r²SCAN+rVV10, with Bader's analysis of the density", "program": "our DFT code", "known_error": "In our tests on over 100 crystals, our DFT code's and VASP's mean charges of an element differed by 0.01 e in the median, and by about 0.3 e at most, in perchlorates, where our DFT code's match a calculation with all the electrons."}, "notes": ["Sites are numbered by element in the order of the structure's list, and are given only where an element's atoms differ by 0.05 e or more.", "A Bader charge is not an oxidation state: in a salt it's usually smaller, and in an alloy it also counts how the atoms share the space.", "Our own script averages the atoms' charges, and gives any maximum of the density on a bond between two like atoms of a non-metal or metalloid to those atoms.", "The values leave out spin–orbit coupling.", "The remaining notes are on the crystal's structure and ground state.", "The gap of a halide in r²SCAN+rVV10 is typically 25 to 35% too narrow, by our tests."], "caution": "The crystal's structure or ground state is in some doubt; see the notes after the results.", "values": {"mean_charges_e": {"Cs": 0.87, "Li": 0.9, "Tl": 1.16, "Br": -0.64}, "charges_of_unlike_sites_e": {"Br1": -0.67, "Br2": -0.64, "Br3": -0.59, "Br4": -0.67, "Br5": -0.57, "Br6": -0.69}, "mean_basin_volumes_Å3": {"Cs": 39.1, "Li": 4.0, "Tl": 19.6, "Br": 39.0}}, "structure": {"cell": {"a": 6.898, "b": 6.867, "c": 7.34, "alpha": 98.6, "beta": 98.83, "gamma": 109.79}, "sites": [["Cs", "1a", 0, 0, 0], ["Li", "1a", 0.6047, 0.1163, 0.5171], ["Li", "1a", 0.5665, 0.5639, 0.3292], ["Tl", "1a", 0.1158, 0.6094, 0.5189], ["Br", "1a", 0.3323, 0.3353, 0.4954], ["Br", "1a", 0.324, 0.7664, 0.2451], ["Br", "1a", 0.4361, 0.9254, 0.7795], ["Br", "1a", 0.7623, 0.3189, 0.2402], ["Br", "1a", 0.9108, 0.4339, 0.7741], ["Br", "1a", 0.8826, 0.8761, 0.4855]], "relaxed_in": "r²SCAN+rVV10", "starting_structure": "a calculated one from the Alexandria database"}, "ground_state": {"method": "r²SCAN+rVV10", "program": "our DFT code", "energy_above_hull_meV_per_atom": 47, "magnetic_order": "none"}, "notes_on_the_results": {"notes": ["The basins leave out 5% of the cell, where the density is under 0.001 electrons per bohr³.", "The remaining notes are on the crystal's structure and ground state.", "The crystal's relaxation moved far from the starting structure."]}, "run_times": {"this_property": ["Our DFT code, r²SCAN+rVV10 single point with Bader charges (10 atoms, 150 k-points): 24 s on 16 vCPUs (Intel Xeon)."]}}